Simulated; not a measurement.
{"material": "amorphous Ge₂₅As₁₀Se₆₅", "family": "selector and phase-change alloys", "design": {"base": "Se", "second": "As", "second_percent": 10, "third": "Ge", "third_percent": 25, "fourth": null, "fourth_percent": 0}, "nominal_atomic_percent": {"As": 10.0, "Ge": 25.0, "Se": 65.0}, "method": "One cell of this glass, which learned potentials quenched from the melt and DFT then relaxed. One cell's values scatter about the glass's. The melts were cooled under a load, which was chosen to bring six trial glasses near their measured densities. So fast a quench leaves more disorder than a real glass has, and the composition may really crystallise or unmix. VASP then calculated the cells in r²SCAN+rVV10 at one k-point, without spin. A cell counts as relaxed if no force is over 0.15 eV/Å. A learned potential proposes how the ions follow a strain or a field, and directions in which it slides are pinned. That can leave one cell's modulus a fifth too high. The moduli are Voigt's averages, an upper bound. Neighbours are counted within 0.4 Å of the sum of their covalent radii but not across four-membered rings, and their means are over the atoms. The mean bond length averages each kind of bond's median. The formation energy is from the elements' crystals and molecules, whose runs had their own cutoff and k-meshes, with no correction. The electrons' responses are plain r²SCAN's. The spectrum is of independent electrons on a finer mesh, with the empty bands raised by HSE06's shift. Tauc's line is fitted where α is 100,000 to 400,000 per cm. The index is at 1550 nm, from that spectrum alone. The index leaves out the defects' absorption, below the Tauc gap or under 0.25 eV in r²SCAN. A nearly gapless cell's index can be a fifth from the others'.", "check_against_measurements": {"summary": "Against measurements on chalcogenide films and glasses, this method's mean error, and its root-mean-square error in a change, were: density 3% low and 4% (32 cases, and 1 with no value); Young's modulus 14% low and 20% (32 cases); index 7% high and 11% (18 cases); dielectric constant κ 4% high and 24% (8 cases, and 2 with no value); Tauc gap 22% low and 29% (27 cases). Over amorphous materials of all sorts, they were 1% high and 2% for 50 bond lengths, and 1% high and 13% for 53 coordination numbers. Between like materials the Tauc gap did no better than predicting no change. There were too few cases to judge dielectric constant κ. No formation energy or thermal conductivity was compared.", "properties": {"density": {"bar": "met", "least_change_taken_as_resolved": "10%"}, "Young's modulus": {"bar": "missed, with an error in a change of 20%, against a bar of 13% and 44% for predicting no change", "least_change_taken_as_resolved": "22%"}, "refractive index": {"bar": "missed, with an error in a change of 11%, against a bar of 3.5% and 22% for predicting no change", "least_change_taken_as_resolved": "13%"}, "mean bond length": {"bar": "missed, with an error in a change of 2.7% among films, against a bar of 2% and 22% for predicting no change", "least_change_taken_as_resolved": "4%"}, "mean coordination number": {"bar": "missed, with an error in a change of 13% (15% among films), against a bar of 10% and 69% for predicting no change", "least_change_taken_as_resolved": "17%"}}, "failed": {"Tauc gap, between like materials": "an error in a change of 29%, against a bar of 9% and 24% for predicting no change"}}, "atoms_in_the_cell": {"As": 10, "Ge": 25, "Se": 65}, "density_g_per_cm3": 4.168, "youngs_modulus_gpa": 13.289, "mean_coordination": 2.6, "mean_bond_length_angstrom": 2.392, "formation_energy_ev_per_atom": -0.164, "bulk_modulus_gpa": 10.238, "shear_modulus_gpa": 5.176, "failures": [], "structure_from_the_learned_potential": {"cubic_cell_side_angstrom": 14.485, "positions_angstrom": {"As": [[10.484, 11.775, 2.762], [7.324, 5.174, 5.864], [14.189, 6.08, 11.184], [10.389, 4.635, 4.101], [2.393, 2.489, 4.944], [6.732, 2.641, 5.752], [3.262, 12.834, 2.759], [13.738, 11.94, 5.692], [11.325, 13.293, 9.497], [4.03, 4.996, 7.056]], "Ge": [[0.019, 14.247, 10.907], [10.11, 2.199, 6.14], [8.375, 8.89, 13.206], [3.194, 13.654, 6.185], [12.775, 11.174, 0.675], [7.248, 10.513, 4.404], [14.444, 8.733, 6.776], [11.316, 9.889, 7.296], [3.049, 1.048, 12.279], [0.556, 4.342, 2.338], [11.972, 1.118, 8.909], [3.018, 7.031, 1.253], [7.902, 10.01, 7.335], [5.748, 9.795, 11.893], [4.639, 1.489, 0.904], [9.143, 1.418, 10.975], [6.708, 1.124, 3.573], [7.565, 2.216, 13.481], [4.339, 9.627, 2.255], [11.255, 7.313, 12.172], [12.676, 5.363, 0.69], [2.015, 7.102, 9.187], [2.867, 7.831, 12.145], [3.337, 14.062, 9.72], [9.003, 5.556, 14.297]], "Se": [[11.167, 11.752, 5.923], [7.59, 12.063, 6.186], [10.515, 2.83, 9.662], [9.604, 9.912, 8.955], [10.908, 12.678, 0.538], [13.406, 13.266, 3.663], [14.194, 9.796, 4.692], [13.387, 10.023, 8.477], [8.142, 1.363, 7.183], [2.815, 5.03, 2.512], [6.965, 2.321, 11.185], [0.264, 2.5, 3.783], [6.882, 7.717, 11.764], [2.276, 8.414, 7.266], [4.066, 6.838, 10.332], [4.926, 9.949, 4.518], [5.302, 7.663, 1.285], [12.85, 7.379, 13.943], [10.317, 4.513, 6.568], [14.231, 3.639, 0.205], [1.336, 12.786, 9.541], [8.318, 8.616, 5.466], [3.588, 9.882, 12.957], [2.9, 1.9, 10.074], [9.633, 5.596, 12.042], [11.264, 7.813, 5.998], [6.623, 0.362, 0.212], [3.875, 2.834, 13.588], [13.553, 6.142, 2.76], [4.893, 2.709, 7.274], [8.799, 7.71, 0.765], [8.169, 5.519, 3.688], [4.876, 13.821, 4.368], [10.441, 9.52, 12.265], [2.703, 0.236, 1.374], [11.682, 9.749, 2.26], [13.23, 6.698, 6.719], [5.491, 10.9, 9.784], [4.456, 13.663, 11.794], [1.866, 4.513, 6.165], [12.226, 6.762, 10.075], [10.582, 4.28, 1.043], [8.073, 11.147, 2.309], [14.104, 1.745, 9.654], [4.824, 13.678, 7.947], [2.107, 11.688, 5.77], [12.123, 1.088, 6.533], [0.793, 8.355, 10.95], [12.475, 13.242, 11.606], [13.927, 10.429, 13.358], [0.072, 12.289, 1.881], [9.864, 2.27, 3.788], [0.754, 5.106, 9.198], [9.823, 1.565, 13.257], [5.285, 2.862, 2.696], [9.059, 13.687, 10.121], [2.308, 6.148, 13.655], [7.205, 10.938, 13.377], [5.873, 9.189, 8.237], [5.128, 5.788, 5.08], [7.034, 4.297, 0.078], [4.714, 11.735, 1.177], [2.034, 8.99, 2.115], [1.566, 0.884, 6.516], [0.935, 0.272, 13.026]]}}, "structure_relaxed_by_dft": {"cubic_cell_side_angstrom": 14.529, "positions_angstrom": {"As": [[10.402, 11.829, 2.734], [7.398, 5.263, 5.912], [14.104, 6.134, 11.173], [10.478, 4.715, 4.185], [2.413, 2.511, 4.949], [6.832, 2.723, 5.794], [3.222, 12.908, 2.838], [13.776, 12.019, 5.658], [11.356, 13.306, 9.473], [4.118, 5.028, 7.074]], "Ge": [[0.115, 14.205, 10.892], [10.165, 2.203, 6.206], [8.298, 8.919, 13.285], [3.27, 13.672, 6.237], [12.725, 11.146, 0.688], [7.225, 10.511, 4.394], [0.001, 8.787, 6.719], [11.39, 9.918, 7.25], [3.11, 0.985, 12.336], [0.518, 4.371, 2.349], [12.023, 1.112, 9.003], [2.967, 7.01, 1.227], [7.974, 10.002, 7.337], [5.705, 9.791, 11.885], [4.681, 1.519, 0.96], [9.232, 1.433, 11.11], [6.774, 1.22, 3.62], [7.611, 2.276, 13.596], [4.286, 9.634, 2.245], [11.279, 7.489, 12.28], [12.67, 5.432, 0.65], [1.981, 7.13, 9.167], [2.829, 7.826, 12.165], [3.45, 14.134, 9.722], [8.997, 5.622, 14.435]], "Se": [[11.197, 11.752, 5.844], [7.536, 12.049, 6.206], [10.567, 2.833, 9.745], [9.694, 9.903, 8.941], [10.887, 12.684, 0.506], [13.576, 13.344, 3.589], [14.28, 9.884, 4.654], [13.477, 10.111, 8.408], [8.188, 1.302, 7.178], [2.797, 5.007, 2.48], [7.022, 2.261, 11.289], [0.25, 2.567, 3.862], [6.856, 7.716, 11.803], [2.31, 8.435, 7.26], [4.023, 6.841, 10.341], [4.918, 9.901, 4.501], [5.245, 7.67, 1.248], [12.947, 7.541, 13.992], [10.31, 4.519, 6.667], [14.181, 3.602, 0.273], [1.46, 12.854, 9.438], [8.387, 8.651, 5.42], [3.546, 9.883, 12.963], [2.943, 1.906, 10.152], [9.745, 5.687, 12.211], [11.355, 7.873, 5.92], [6.682, 0.399, 0.28], [3.881, 2.798, 13.651], [13.611, 6.22, 2.719], [4.964, 2.725, 7.273], [8.737, 7.783, 0.829], [8.233, 5.518, 3.706], [4.887, 13.87, 4.385], [10.342, 9.646, 12.371], [2.733, 0.257, 1.396], [11.614, 9.788, 2.309], [13.309, 6.762, 6.68], [5.391, 10.784, 9.729], [4.579, 13.699, 11.791], [1.943, 4.539, 6.202], [12.15, 6.959, 10.113], [10.547, 4.358, 1.182], [8.008, 11.162, 2.287], [14.164, 1.711, 9.759], [4.944, 13.755, 7.964], [2.141, 11.735, 5.832], [12.207, 1.139, 6.62], [0.765, 8.349, 10.936], [12.69, 12.991, 11.466], [13.798, 10.28, 13.386], [0.058, 12.233, 1.812], [10.022, 2.332, 3.837], [0.663, 5.164, 9.204], [9.896, 1.697, 13.393], [5.302, 2.914, 2.752], [9.161, 13.725, 10.293], [2.22, 6.147, 13.67], [7.112, 10.965, 13.422], [5.994, 9.067, 8.267], [5.183, 5.734, 5.053], [6.987, 4.389, 0.018], [4.575, 11.766, 1.192], [1.987, 8.956, 2.116], [1.639, 0.868, 6.525], [1.017, 0.099, 13.044]]}}, "run_times": ["melt and quench on a learned NEP in LAMMPS, and an anneal on PET-MAD-S 1.6, 6 runs (100 atoms): 809 to 1,262 s each on 4 vCPUs (AMD EPYC, Intel Xeon).", "r²SCAN+rVV10 relaxation in VASP, 6 runs (100 atoms): 317 to 2,302 s each on 16 vCPUs (AMD EPYC, Intel Xeon).", "r²SCAN response to a field in VASP, 4 runs (100 atoms): 1,606 to 3,094 s each on 16 vCPUs (AMD EPYC).", "r²SCAN+rVV10 force constants in VASP, 4 runs (100 atoms): 506 to 665 s each on 16 vCPUs (AMD EPYC, Intel Xeon).", "r²SCAN+rVV10 elastic constants in VASP, 6 runs (100 atoms): 760 to 1,190 s each on 16 vCPUs (AMD EPYC, Intel Xeon).", "HSE06 levels in VASP, 4 runs (100 atoms): 191 to 423 s each on 16 vCPUs (AMD EPYC, Intel Xeon).", "r²SCAN optical spectrum in VASP, 4 runs (100 atoms): 344 to 481 s each on 16 vCPUs (AMD EPYC, Intel Xeon)."]}